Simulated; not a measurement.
{"formula": "Mg3Pt4Al", "space_group": "P4/mmm", "property": "plasma frequency and Fermi velocity", "method": {"name": "r²SCAN", "program": "The DFT code and BoltzTraP2 26.3.1", "known_error": "In our tests on 28 metals, its plasma frequencies missed the measured ones by 13% in the median and were mostly too high, most of all in the magnets Fe and FeSn, at 1.7 and 2.6 times the measured."}, "notes": ["BoltzTraP2 interpolated the bands from 1071 irreducible k-points. The sums over the Fermi surface are at 300 K, without spin–orbit coupling. The plasma frequency is Drude's, unscreened. All electrons are taken to have one mean free path λ, which isn't calculated. Correlations that make electrons heavier are left out."], "values": {"plasma_frequency_eV": 6.02, "rms_fermi_velocity_1e5_m_per_s": 8.57, "resistivity_times_mean_free_path_1e-16_ohm_m2": 13.6, "lowest_plasma_frequency_eV": 5.99, "highest_plasma_frequency_eV": 6.1, "resistivity_times_mean_free_path_along_best_axis_1e-16_ohm_m2": 13.0, "resistivity_times_mean_free_path_along_worst_axis_1e-16_ohm_m2": 14.8}, "structure": {"cell": {"a": 2.938, "c": 14.108}, "sites": [["Mg", "1a", 0, 0, 0], ["Mg", "2g", 0, 0, 0.2518], ["Pt", "2h", 0.5, 0.5, 0.1263], ["Pt", "2h", 0.5, 0.5, 0.3883], ["Al", "1b", 0, 0, 0.5]], "relaxed_in": "r²SCAN", "starting_structure": "a calculated one from the Alexandria database"}, "ground_state": {"method": "r²SCAN", "program": "dft", "energy_above_hull_meV_per_atom": 9, "magnetic_order": "none"}, "notes_on_the_results": {"notes": ["The plasma frequency is 5.99 eV in the ab plane and 6.10 along c, with a root mean square of 6.02. On their own k-mesh, these sums have 0.29 states per eV and atom at the Fermi level.", "The resistivity times λ is 13.0 × 10⁻¹⁶ Ω m² in the ab plane and 14.8 along c, with a harmonic mean of 13.6."]}, "run_times": {"this_property": ["r²SCAN single point with band energies, 2 runs (8 atoms, 507 k-points): 16 s (bands at 77 k-points) and 22 s (bands at 180 k-points) on 4 vCPUs (AMD EPYC).", "r²SCAN single point with band energies, 5 runs (8 atoms, 507 k-points): from 9 s (bands at 429 k-points) to 15 s (bands at 1,071 k-points) on 16 vCPUs (AMD EPYC), summing to 59 s.", "BoltzTraP2, band interpolation and Boltzmann transport, 4 runs (8 atoms, 8 bands): from 19 s (77 irreducible k-points) to 28 s (1,071 irreducible k-points) on 4 vCPUs (AMD EPYC), summing to 87 s.", "Together these used 24 vCPU-minutes."]}}